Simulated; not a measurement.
{"formula": "Cs5H3Br2", "space_group": "C2/m", "property": "band gap", "method": {"name": "HSE06, without phonons or spin–orbit coupling, but for the values that name the coupling", "program": "dft", "known_error": "In our tests on 150 semiconductors to which it gave 1 to 4 eV, HSE06 missed the measured gap by 0.3 eV on average, and was up to about 1 eV too narrow in ionic ones."}, "notes": ["Coordinates of k are in the reciprocal axes of the conventional cell."], "values": {"band_gap_eV": 3.83, "gap_type": "indirect", "valence_top_at": "zone-boundary point k = (0.5, 0.5, 0)", "conduction_bottom_at": "zone-boundary point k = (1, 0, −0.5)", "least_direct_gap_eV": 3.87, "least_direct_gap_at": "zone-boundary point k = (0.5, 0.5, 0)", "band_gap_with_spin_orbit_eV": 3.83}, "structure": {"cell": {"a": 16.575, "b": 4.714, "c": 11.822, "beta": 125.26}, "sites": [["Cs", "2a", 0, 0, 0], ["Cs", "4i", 0.0827, 0, 0.4112], ["Cs", "4i", 0.304, 0, 0.1854], ["H", "2d", 0, 0.5, 0.5], ["H", "4i", 0.1153, 0, 0.8753], ["Br", "4i", 0.3289, 0, 0.7321]], "relaxed_in": "r²SCAN+rVV10", "starting_structure": "a calculated one from the Alexandria database"}, "ground_state": {"method": "r²SCAN+rVV10", "program": "dft", "energy_above_hull_meV_per_atom": 34, "band_gap_eV": 3.12, "magnetic_order": "none"}, "notes_on_the_results": {"notes": ["Spin–orbit coupling doesn't change the gap in r²SCAN on this structure, and so is taken not to change HSE06's."]}, "run_times": {"this_property": ["HSE06 single point with band energies (10 atoms, 24 k-points, bands at 4 k-points): 19 s on 16 vCPUs (Intel Xeon).", "r²SCAN single point, 2 runs (10 atoms): 7 s (30 k-points) and 12 s (108 k-points) on 4 vCPUs (Intel Xeon).", "r²SCAN single point with band energies (10 atoms, 30 k-points, bands at 64 k-points): 19 s on 16 vCPUs (Intel Xeon).", "r²SCAN single point with band energies, 2 runs (10 atoms, 30 k-points): 15 s (bands at 47 k-points) and 15 s (bands at 15 k-points) on 4 vCPUs (Intel Xeon).", "r²SCAN+SOC single point with band energies (10 atoms, 30 k-points, with a search for the band edges over many further k-points): 28 s on 16 vCPUs (Intel Xeon).", "Together these used 21 vCPU-minutes.", "Of these, the runs added for a study of the band edges with spin–orbit coupling (methods run: r²SCAN, r²SCAN+SOC) used 16 vCPU-minutes.", "A calculation may also rest on runs that weren't added for it."]}}